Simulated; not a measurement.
{"formula": "Mg2ZnO3", "space_group": "Cmc2_1", "property": "spontaneous polarisation and its reversal", "method": {"name": "r²SCAN, by the Berry phase along a path from a relaxed non-polar structure, at 0 K", "program": "The DFT code, with our own scripts for that structure, the path, the branch and the barrier", "known_error": "In our tests on 22 ferroelectric phases, the polarisation at 0 K was typically 28% from the one measured at finite temperature and usually too high, by half or more in all five with barriers under 5 meV per atom. At worst it was 6.6 times the measured one in SrBi₂Ta₂O₉ and 3.5 times in Sn₂P₂S₆, or 1.9 and 2.3 times other published values, which we took up only after seeing those misses. No measurement tests the barrier or the field."}, "notes": ["The polarisation is the change from the reference, a non-polar structure halfway to the reversed crystal, on the one branch that the Berry phase follows over 7 points of a path from there to the crystal, which are interpolated and not relaxed. It is the charge that this route carries, and one that moves other atoms, or turns whole molecules, can give another size or the opposite sign.", "The reference was relaxed with its symmetry held, and is given with its own axes, origin and order of sites.", "The shifts of the crystal's sites run from the reference to the crystal, and are measured from the mean of the O atoms.", "The ideal field comes from the path's steepest slope of the energy against the polarisation, with the whole crystal turning over at once. Real crystals switch at far lower fields, by moving the walls between domains, if they don't break down first.", "Of four far references that were found, DFT was given only the two that a learned potential, PET-OMat, chose after relaxing each itself. No value here is the potential's.", "The remaining notes are on the crystal's structure and ground state.", "The gap in r²SCAN is typically 20 to 30% too narrow, by our tests."], "caution": "Some of these results are doubtful; see the notes after them.", "structure": {"cell": {"a": 9.781, "b": 5.645, "c": 5.131}, "sites": [["Mg", "8b", 0.1663, 0.168, 0], ["Zn", "4a", 0, 0.3324, 0.4979], ["O", "4a", 0, 0.3329, 0.8865], ["O", "8b", 0.1677, 0.1648, 0.3856]], "relaxed_in": "r²SCAN", "starting_structure": "a calculated one from the Alexandria database"}, "values": {"spontaneous_polarisation_μC_per_cm2": 79.1, "switching_barrier_upper_bound_meV_per_atom": 29.7, "polar_well_depth_upper_bound_meV_per_atom": -9.5, "ideal_switching_field_upper_bound_MV_per_cm": 15.1, "its_components_along_the_axes_μC_per_cm2": {"c": 79.1}, "quanta_between_branches_μC_per_cm2": {"c": 58.0}, "shifts_along_the_polarisation_Å": {"Mg": 0.59, "Zn": 0.57, "O1": 0.0, "O2": 0.0}, "reference_band_gap_eV": 2.64, "reference_energy_above_the_crystal_meV_per_atom": -9.5, "reference_structure": {"space_group": "Cmcm", "cell": {"a": 10.427, "b": 6.019, "c": 4.244}, "sites": [["Mg", "8g", 0.166, 0.1678, 0.25], ["Zn", "4c", 0, 0.6668, 0.25], ["O", "4c", 0, 0.3322, 0.25], ["O", "8g", 0.1679, 0.835, 0.25]]}}, "ground_state": {"method": "r²SCAN", "program": "dft", "energy_above_hull_meV_per_atom": 72, "magnetic_order": "none"}, "notes_on_the_results": {"notes": ["Barrier to reversal: at most 29.7 meV per atom, which is the rise out of the reference, since that lies lower. The crystal needs only 20.2 meV per atom, or less, to fall into it, over a hump at 42% of the way. The points between the two are interpolated and not relaxed, and another route could be easier.", "The path has a gap at every point that was calculated.", "The search went on to far references, which take a large shear, or a shift of over 1.2 Å for some atom or 0.56 Å as a root mean square. Their paths' values are printed only for comparison, since a real crystal may well not switch by so long a route.", "A far one, in space group P-1, lies 430 meV per atom above the crystal. Its unrelaxed path's barrier is 624 meV per atom, and it carries 37.0 μC/cm².", "A far one, in space group C2/c, lies 709 meV per atom above the crystal. Its unrelaxed path's barrier is 709 meV per atom, and it carries 37.0 μC/cm².", "The reference lies below the crystal, so the crystal is at best metastable.", "The remaining notes are on the crystal's structure and ground state.", "Another structure of this formula, one from the Materials Project in space group P-3m1, lies 38 meV per atom below the crystal."]}, "run_times": {"this_property": ["r²SCAN relaxation, 4 runs (12 atoms, 72 k-points): from 8 s (2 steps) to 17 s (9 steps) on 4 vCPUs (AMD EPYC), summing to 49 s.", "r²SCAN relaxation, 2 runs (12 atoms): 8 s (60 k-points, 2 steps) and 17 s (64 k-points, 12 steps) on 16 vCPUs (AMD EPYC).", "r²SCAN single point, 2 runs (12 atoms): 9 s (288 k-points) and 15 s (280 k-points) on 4 vCPUs (AMD EPYC).", "r²SCAN single point (12 atoms, 280 k-points): 11 s on 16 vCPUs (AMD EPYC).", "r²SCAN single point with band energies, 5 runs (12 atoms): from 6 s (72 k-points, bands at 18 k-points) to 16 s (72 k-points, bands at 97 k-points) on 4 vCPUs (AMD EPYC), summing to 47 s.", "r²SCAN single point with band energies, 2 runs (12 atoms): 6 s (72 k-points, bands at 113 k-points) and 11 s (60 k-points, bands at 246 k-points) on 16 vCPUs (AMD EPYC).", "r²SCAN single point with Berry-phase polarisation, 9 runs (12 atoms): from 11 s (150 k-points) to 77 s (8×8×8 k-mesh) on 4 vCPUs (AMD EPYC), summing to 3.8 min.", "r²SCAN single point with Berry-phase polarisation, 19 runs (12 atoms): from 25 s (252 k-points) to 41 s (8×8×8 k-mesh) on 16 vCPUs (AMD EPYC), summing to 10 min.", "The learned potential PET-OMat, screening of polarisation-switching paths (12 atoms, 4 paths): 40 s on 4 vCPUs (AMD EPYC).", "Together these used 3.4 vCPU-hours."]}}